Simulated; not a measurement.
{"formula": "C18H15AlCl3P", "space_group": "P-1", "property": "Bader charges", "method": {"name": "r²SCAN+rVV10, with Bader's analysis of the density", "program": "our DFT code", "known_error": "In our tests on over 100 crystals, our DFT code's and VASP's mean charges of an element differed by 0.01 e in the median, and by about 0.3 e at most, in perchlorates, where our DFT code's match a calculation with all the electrons."}, "notes": ["Sites are numbered by element in the order of the structure's list, and are given only where an element's atoms differ by 0.05 e or more.", "A Bader charge is not an oxidation state: in a salt it's usually smaller, and in an alloy it also counts how the atoms share the space.", "Our own script averages the atoms' charges, and gives any maximum of the density on a bond between two like atoms of a non-metal or metalloid to those atoms.", "The remaining notes are on the crystal's structure and ground state.", "In a crystal of molecules, the gap in r²SCAN+rVV10 was typically 35 to 45% narrower than by G₀W₀ in our tests."], "values": {"mean_charges_e": {"Al": 2.41, "C": -0.14, "P": 1.57, "H": 0.07, "Cl": -0.83}, "charges_of_unlike_sites_e": {"C1": -0.69, "C2": -0.03, "C3": -0.03, "C4": -0.03, "C5": -0.03, "C6": -0.69, "C7": -0.71, "C8": -0.04, "C9": -0.02, "C10": -0.04, "C11": -0.03, "C12": -0.01, "C13": -0.04, "C14": -0.04, "C15": -0.02, "C16": -0.04, "C17": -0.03, "C18": -0.04}, "mean_basin_volumes_Å3": {"Al": 4.8, "C": 11.8, "P": 13.2, "H": 6.8, "Cl": 35.6}}, "structure": {"cell": {"a": 9.419, "b": 9.871, "c": 10.136, "alpha": 105.75, "beta": 91.43, "gamma": 97.06}, "sites": [["Al", "2i", 0.1701, 0.1605, 0.3498], ["C", "2i", 0.0452, 0.6983, 0.8504], ["C", "2i", 0.0994, 0.7341, 0.9868], ["C", "2i", 0.133, 0.5983, 0.3059], ["C", "2i", 0.138, 0.6709, 0.7434], ["C", "2i", 0.1921, 0.7332, 0.3847], ["C", "2i", 0.2143, 0.4864, 0.284], ["C", "2i", 0.2373, 0.2582, 0.04], ["C", "2i", 0.2461, 0.7428, 0.0155], ["C", "2i", 0.2624, 0.1179, 0.9856], ["C", "2i", 0.2876, 0.3622, 0.9759], ["C", "2i", 0.2836, 0.678, 0.7731], ["C", "2i", 0.3379, 0.082, 0.868], ["C", "2i", 0.3321, 0.7564, 0.4401], ["C", "2i", 0.3381, 0.7148, 0.909], ["C", "2i", 0.3624, 0.3251, 0.858], ["C", "2i", 0.3555, 0.5103, 0.3398], ["C", "2i", 0.3877, 0.1853, 0.8043], ["C", "2i", 0.4144, 0.6451, 0.4168], ["P", "2i", 0.1423, 0.3056, 0.1944], ["H", "2i", 0.0234, 0.5809, 0.2636], ["H", "2i", 0.0283, 0.7572, 0.0702], ["H", "2i", 0.097, 0.6441, 0.6371], ["H", "2i", 0.1276, 0.8193, 0.4028], ["H", "2i", 0.2241, 0.0367, 0.0348], ["H", "2i", 0.2692, 0.4714, 0.0183], ["H", "2i", 0.2883, 0.7723, 0.1214], ["H", "2i", 0.3544, 0.6569, 0.6894], ["H", "2i", 0.3575, 0.9732, 0.8263], ["H", "2i", 0.3777, 0.8614, 0.5018], ["H", "2i", 0.4009, 0.4056, 0.8082], ["H", "2i", 0.4188, 0.4228, 0.3234], ["H", "2i", 0.4466, 0.157, 0.7125], ["H", "2i", 0.4523, 0.7227, 0.9321], ["H", "2i", 0.4756, 0.3364, 0.5413], ["Cl", "2i", -0.0112, 0.0021, 0.3058], ["Cl", "2i", 0.1778, 0.3078, 0.5475], ["Cl", "2i", 0.3701, 0.0802, 0.3116]], "relaxed_in": "r²SCAN+rVV10", "starting_structure": "a measured one from the Crystallography Open Database"}, "ground_state": {"method": "r²SCAN+rVV10", "program": "our DFT code", "energy_above_hull_meV_per_atom": 146, "magnetic_order": "none"}, "notes_on_the_results": {"notes": ["The basins leave out 2% of the cell, where the density is under 0.001 electrons per bohr³."]}, "run_times": {"this_property": ["Our DFT code, r²SCAN+rVV10 single point with Bader charges (76 atoms, 48 k-points): 53 s on 16 vCPUs (Intel Xeon)."]}}